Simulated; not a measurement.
{"material": "amorphous Dy₀.₈Zn₀.₂O₁.₄ on InP", "family": "amorphous insulators on silicon, germanium and other cubic channels", "design": {"channel": "InP", "host": "Dy", "guest": "Zn", "share": 0.2, "nitrogen": 0}, "what": "one periodic stack of amorphous Dy₀.₈Zn₀.₂O₁.₄ and InP(001), with two interfaces", "formula": "Dy48In48Zn12O96P40", "method": "A stack is periodic, with two abrupt interfaces on InP(001), and has no native oxide, interlayer, hydrogen or fixed charge. Both of the channel's faces end in In. The insulator has just enough extra anions to take the electrons of the faces' cut bonds. The insulator was melted and quenched between the faces by the learned potential PET-MAD, with every mass set to 25 u, under restraints that keep the channel whole, its back bonds free of anions, the anions apart and the film unpolarised. Then r²SCAN relaxed it for up to about eight steps at one k-point, with the channel's inner planes held, and lined up the two sides by the potentials at their atoms. The insulator's edges are medians over 6 cells of the glass alone, which PET-MAD quenched and r²SCAN relaxed. They are from PBE0 with 1/ε∞ of exact exchange, in one snapshot of PET-MAD's zero-point and 300 K vibrations. The channel's edges are HSE06's at r²SCAN's lattice, with the valence edge raised as spin–orbit coupling raises r²SCAN's. The code is our DFT code, but for the channel's lattice and spin–orbit shift and the glass's ε∞, which are VASP's.", "check_against_measurements": {"summary": "This method failed its check, against internal photoemission from one group on 12 channels and photoemission from seven groups on silicon. Between channels, a change in the insulator's conduction edge over the channel's valence edge was 0.68 eV off (root mean square), where 0.5 was allowed and predicting no change gives 0.70. A change of insulator was 0.69 eV off for electrons, against 0.64, and 0.87 for holes, against 0.92. Without silica, both were about twice as far off as predicting no change. Against internal photoemission, the conduction edges of insulators other than silica lay 0.5 eV too low on silicon, on average, and 0.5 eV too high on germanium. Barriers for holes were 0.7 eV too high on average, and Al₂O₃'s and HfO₂'s on silicon 0.9 to 2.3 eV too high. Nine of the alloy channels weren't compared, SiGe among them. The channel's gap, which the barrier for electrons subtracts, is unchecked, as are the density, the permittivity and the bonds.", "properties": {}}, "known_limit": "Where our DFT code holds a lanthanide's 4f shell in the core, it uses pslibrary's PAW files with an added f projector. That projector was set by agreement with VASP, so a repeat in VASP isn't wholly independent.", "caveats": ["The potential feels no long-range field, and it sets where the ions near the interface end up, and so the interface's dipole. Melting eight pairs again in r²SCAN moved their mean barriers by up to 0.7 eV, and the standard errors leave that out.", "A stack has a gap if r²SCAN gives it over 0.3 eV at its one k-point. The others are averaged in, and the mean is unsound if they are the majority.", "The learned potential treated Dy as Y. DFT has Dy with its 4f shell in the core, so the edges leave out any 4f levels.", "By our own rule, a cell is partly crystallised if its cations' strongest Bragg peak is over half a perfect crystal's. Glassy ones have 0.15 to 0.4 of it, and some lie between.", "The hybrid's gaps of these glasses can miss those of real films by about 2 eV either way. Silica's is 9.9 eV against a measured 8.9 (Afanas'ev and Stesmans, 2000)."], "this_stack": {"electron_barrier_ev": 2.103, "hole_barrier_ev": 1.658, "r2scan_gap_at_one_k_point_ev": 1.537}, "mean_of_all_stacks": {"electron_barrier_ev": 1.962, "hole_barrier_ev": 1.799, "percent_with_a_gap": 100.0}, "partly_crystallised": false, "strongest_bragg_peak_of_the_cations": 0.151, "mean_atom_of_the_channel_faces": {"bonds_to_insulator_anions": 2.312, "bonds_to_insulator_cations": 0.0, "bonds_along_the_face": 0.0, "share_with_under_four_bonds": 0.0}, "largest_force_left_ev_angstrom": 0.091, "quench_ps": 13.8, "structure_from_learned_potential": {"lattice_angstrom": [[11.81, 0.0, 0.0], [0.0, 11.81, 0.0], [0.0, 0.0, 33.612]], "sites_fractional": [["In", 0.0204, 0.966, 0.4432], ["In", 0.2523, 0.2711, 0.4366], ["In", 0.0177, 0.5472, 0.4525], ["In", 0.2652, 0.7605, 0.447], ["In", 0.5209, 0.994, 0.4305], ["In", 0.7646, 0.2243, 0.4423], ["In", 0.4866, 0.4961, 0.4367], ["In", 0.7722, 0.7793, 0.4532], ["P", 0.116, 0.3957, 0.4004], ["P", 0.3773, 0.1329, 0.3971], ["P", 0.1416, 0.8672, 0.3941], ["P", 0.3669, 0.6264, 0.3957], ["P", 0.6376, 0.3712, 0.4021], ["P", 0.8982, 0.1166, 0.3982], ["P", 0.6455, 0.8646, 0.3922], ["P", 0.8773, 0.6364, 0.4025], ["In", 0.0045, 0.2568, 0.3532], ["In", 0.2544, 0.0052, 0.3517], ["In", 0.0, 0.7495, 0.3529], ["In", 0.2466, 0.501, 0.3515], ["In", 0.5058, 0.2552, 0.3525], ["In", 0.759, 0.0044, 0.3514], ["In", 0.5012, 0.7498, 0.3522], ["In", 0.7569, 0.5067, 0.3552], ["P", 0.125, 0.125, 0.3074], ["P", 0.375, 0.375, 0.3074], ["P", 0.125, 0.625, 0.3074], ["P", 0.375, 0.875, 0.3074], ["P", 0.625, 0.125, 0.3074], ["P", 0.875, 0.375, 0.3074], ["P", 0.625, 0.625, 0.3074], ["P", 0.875, 0.875, 0.3074], ["In", 0.0, 0.0, 0.2635], ["In", 0.25, 0.25, 0.2635], ["In", 0.0, 0.5, 0.2635], ["In", 0.25, 0.75, 0.2635], ["In", 0.5, 0.0, 0.2635], ["In", 0.75, 0.25, 0.2635], ["In", 0.5, 0.5, 0.2635], ["In", 0.75, 0.75, 0.2635], ["P", 0.125, 0.375, 0.2196], ["P", 0.375, 0.125, 0.2196], ["P", 0.125, 0.875, 0.2196], ["P", 0.375, 0.625, 0.2196], ["P", 0.625, 0.375, 0.2196], ["P", 0.875, 0.125, 0.2196], ["P", 0.625, 0.875, 0.2196], ["P", 0.875, 0.625, 0.2196], ["In", 0.0, 0.25, 0.1757], ["In", 0.25, 0.0, 0.1757], ["In", 0.0, 0.75, 0.1757], ["In", 0.25, 0.5, 0.1757], ["In", 0.5, 0.25, 0.1757], ["In", 0.75, 0.0, 0.1757], ["In", 0.5, 0.75, 0.1757], ["In", 0.75, 0.5, 0.1757], ["P", 0.125, 0.125, 0.1318], ["P", 0.375, 0.375, 0.1318], ["P", 0.125, 0.625, 0.1318], ["P", 0.375, 0.875, 0.1318], ["P", 0.625, 0.125, 0.1318], ["P", 0.875, 0.375, 0.1318], ["P", 0.625, 0.625, 0.1318], ["P", 0.875, 0.875, 0.1318], ["In", 0.9888, 0.012, 0.0857], ["In", 0.2501, 0.2513, 0.0894], ["In", 0.0007, 0.5014, 0.0875], ["In", 0.2541, 0.744, 0.0861], ["In", 0.5044, 0.9964, 0.0875], ["In", 0.7542, 0.2458, 0.0856], ["In", 0.4938, 0.505, 0.0875], ["In", 0.7471, 0.7537, 0.0883], ["P", 0.1193, 0.3672, 0.0449], ["P", 0.3902, 0.1368, 0.0465], ["P", 0.1319, 0.8872, 0.047], ["P", 0.3648, 0.6084, 0.0358], ["P", 0.6334, 0.3898, 0.047], ["P", 0.8686, 0.1288, 0.0336], ["P", 0.6226, 0.8683, 0.0406], ["P", 0.8811, 0.6383, 0.0453], ["In", 0.0029, 0.2768, 0.987], ["In", 0.2361, 0.036, 0.0087], ["In", 0.0014, 0.7723, 0.0044], ["In", 0.2623, 0.4381, 0.9932], ["In", 0.5175, 0.2655, 0.0021], ["In", 0.7518, 0.9755, 0.9905], ["In", 0.5101, 0.7269, 0.9974], ["In", 0.7511, 0.5199, 0.0021], ["Dy", 0.7642, 0.0075, 0.5125], ["Zn", 0.4469, 0.2613, 0.7474], ["O", 0.4182, 0.1695, 0.8941], ["O", 0.9347, 0.4236, 0.8902], ["Zn", 0.9839, 0.7221, 0.6916], ["O", 0.1265, 0.5348, 0.6414], ["Dy", 0.8255, 0.5463, 0.8556], ["O", 0.796, 0.4823, 0.6994], ["O", 0.5373, 0.3987, 0.7557], ["Dy", 0.597, 0.5332, 0.5966], ["O", 0.9032, 0.9612, 0.6387], ["O", 0.0444, 0.4314, 0.7357], ["O", 0.5884, 0.5354, 0.6646], ["O", 0.4694, 0.661, 0.8502], ["O", 0.132, 0.1157, 0.8883], ["Zn", 0.1649, 0.0826, 0.5197], ["Dy", 0.7354, 0.8405, 0.7296], ["Dy", 0.8702, 0.7946, 0.6152], ["O", 0.393, 0.1806, 0.7036], ["O", 0.7412, 0.0211, 0.8199], ["Dy", 0.3234, 0.2964, 0.5342], ["Dy", 0.7003, 0.0578, 0.8841], ["O", 0.5541, 0.9512, 0.8634], ["Zn", 0.3801, 0.4787, 0.7661], ["O", 0.9075, 0.8876, 0.9688], ["O", 0.2372, 0.3324, 0.8688], ["O", 0.6325, 0.2807, 0.956], ["O", 0.7884, 0.9024, 0.5658], ["Zn", 0.6381, 0.4385, 0.7135], ["Dy", 0.3568, 0.2215, 0.8302], ["Dy", 0.0163, 0.8532, 0.7646], ["O", 0.8241, 0.2156, 0.5013], ["O", 0.1761, 0.3465, 0.5722], ["Dy", 0.4561, 0.9693, 0.9202], ["Dy", 0.1697, 0.9689, 0.8438], ["O", 0.86, 0.7572, 0.7767], ["Dy", 0.7963, 0.8433, 0.8317], ["Dy", 0.7332, 0.146, 0.7174], ["O", 0.0938, 0.8783, 0.9054], ["O", 0.6471, 0.887, 0.4858], ["O", 0.306, 0.1143, 0.5529], ["O", 0.9498, 0.6675, 0.8869], ["O", 0.5851, 0.7628, 0.7034], ["O", 0.6854, 0.4749, 0.5401], ["O", 0.5086, 0.2503, 0.5331], ["O", 0.0055, 0.2413, 0.8162], ["Dy", 0.5937, 0.6479, 0.8003], ["O", 0.4368, 0.7813, 0.9435], ["O", 0.7734, 0.6096, 0.6089], ["O", 0.3958, 0.3548, 0.4681], ["Dy", 0.1648, 0.5422, 0.7042], ["O", 0.2077, 0.7792, 0.5905], ["O", 0.8761, 0.0039, 0.7364], ["O", 0.6172, 0.1256, 0.4622], ["O", 0.2448, 0.0939, 0.799], ["Dy", 0.7513, 0.0388, 0.6176], ["Zn", 0.7323, 0.6188, 0.668], ["O", 0.3101, 0.7496, 0.5146], ["O", 0.4488, 0.6242, 0.7554], ["Zn", 0.0986, 0.6622, 0.609], ["O", 0.1594, 0.8053, 0.8046], ["Dy", 0.5595, 0.9879, 0.793], ["Zn", 0.9361, 0.8131, 0.9102], ["O", 0.7066, 0.6936, 0.8584], ["O", 0.7686, 0.2306, 0.7715], ["O", 0.2639, 0.7, 0.7043], ["Dy", 0.579, 0.6267, 0.9066], ["Dy", 0.4457, 0.6412, 0.6865], ["O", 0.6242, 0.9978, 0.7261], ["O", 0.9814, 0.465, 0.5055], ["Dy", 0.8931, 0.1056, 0.7949], ["O", 0.7983, 0.665, 0.5006], ["Dy", 0.2568, 0.0663, 0.7281], ["Dy", 0.1972, 0.1603, 0.6037], ["O", 0.6403, 0.6289, 0.9713], ["O", 0.1163, 0.6826, 0.4728], ["O", 0.5125, 0.1744, 0.7938], ["Dy", 0.8672, 0.5568, 0.5488], ["Dy", 0.5163, 0.9184, 0.6746], ["Dy", 0.7942, 0.3517, 0.6463], ["O", 0.4744, 0.3758, 0.8417], ["Zn", 0.6357, 0.8348, 0.5775], ["O", 0.1136, 0.9209, 0.7164], ["O", 0.3984, 0.885, 0.4536], ["O", 0.851, 0.9471, 0.8918], ["Dy", 0.2237, 0.8506, 0.6634], ["Dy", 0.2795, 0.4463, 0.6213], ["Dy", 0.7904, 0.3334, 0.923], ["Dy", 0.4909, 0.0841, 0.5694], ["O", 0.1165, 0.947, 0.4962], ["O", 0.6495, 0.8194, 0.7889], ["Dy", 0.7035, 0.2936, 0.549], ["Dy", 0.0107, 0.3002, 0.5376], ["O", 0.726, 0.5058, 0.799], ["Dy", 0.2635, 0.2016, 0.9293], ["Dy", 0.9013, 0.5395, 0.7553], ["Zn", 0.6495, 0.6057, 0.51], ["Dy", 0.001, 0.0482, 0.6836], ["O", 0.8282, 0.7414, 0.6833], ["O", 0.3308, 0.472, 0.6843], ["O", 0.8845, 0.432, 0.972], ["O", 0.5694, 0.693, 0.5572], ["O", 0.0478, 0.7777, 0.6466], ["Dy", 0.6401, 0.3223, 0.8079], ["Zn", 0.5136, 0.2416, 0.4753], ["Dy", 0.5245, 0.3362, 0.9051], ["O", 0.9868, 0.9562, 0.8177], ["Dy", 0.4914, 0.7972, 0.4992], ["O", 0.092, 0.1641, 0.7272], ["Dy", 0.1045, 0.6436, 0.8317], ["O", 0.305, 0.334, 0.775], ["Zn", 0.4368, 0.8232, 0.8479], ["O", 0.3615, 0.2749, 0.6097], ["O", 0.6395, 0.3439, 0.61], ["O", 0.3152, 0.8856, 0.8801], ["Dy", 0.3396, 0.5065, 0.8603], ["O", 0.5346, 0.6279, 0.4728], ["O", 0.9878, 0.6946, 0.5673], ["O", 0.8766, 0.9148, 0.4707], ["O", 0.686, 0.4737, 0.8973], ["O", 0.375, 0.3192, 0.9681], ["O", 0.5451, 0.084, 0.6333], ["O", 0.4116, 0.8778, 0.7952], ["O", 0.8411, 0.1763, 0.663], ["O", 0.0602, 0.1361, 0.5623], ["Dy", 0.3836, 0.7416, 0.5809], ["Dy", 0.0346, 0.5393, 0.9302], ["Dy", 0.1268, 0.7832, 0.5289], ["O", 0.6351, 0.0054, 0.945], ["O", 0.1033, 0.6832, 0.965], ["O", 0.4062, 0.7908, 0.6429], ["O", 0.6493, 0.2869, 0.6889], ["O", 0.1925, 0.6093, 0.8898], ["Dy", 0.0084, 0.0343, 0.9296], ["O", 0.0406, 0.6644, 0.738], ["O", 0.1346, 0.3812, 0.9491], ["O", 0.2578, 0.579, 0.8027], ["Dy", 0.4954, 0.251, 0.6545], ["O", 0.1843, 0.2358, 0.493], ["O", 0.4447, 0.503, 0.9133], ["Dy", 0.1182, 0.2958, 0.7681], ["O", 0.1171, 0.1336, 0.9755], ["O", 0.4866, 0.9037, 0.5581], ["Dy", 0.236, 0.7667, 0.9236], ["O", 0.4051, 0.5593, 0.599], ["O", 0.18, 0.0459, 0.6534], ["O", 0.6891, 0.2438, 0.8717], ["O", 0.3525, 0.9203, 0.7094], ["Dy", 0.3096, 0.7557, 0.7653], ["O", 0.6798, 0.1083, 0.5616], ["O", 0.6709, 0.8787, 0.633], ["O", 0.3148, 0.0294, 0.9546], ["O", 0.9712, 0.5353, 0.814], ["O", 0.8722, 0.3576, 0.5792], ["Dy", 0.0543, 0.2867, 0.8744], ["O", 0.9318, 0.2071, 0.9278]]}, "structure_after_r2scan": {"lattice_angstrom": [[11.81, 0.0, 0.0], [0.0, 11.81, 0.0], [0.0, 0.0, 33.612]], "sites_fractional": [["In", 0.0085, 0.9607, 0.4424], ["In", 0.2498, 0.2645, 0.4351], ["In", 0.0105, 0.5386, 0.452], ["In", 0.257, 0.7562, 0.4468], ["In", 0.5234, 0.9836, 0.4331], ["In", 0.7596, 0.2217, 0.4432], ["In", 0.4799, 0.491, 0.4361], ["In", 0.7611, 0.7732, 0.4518], ["P", 0.1136, 0.3919, 0.3999], ["P", 0.3785, 0.1258, 0.398], ["P", 0.1358, 0.8647, 0.3941], ["P", 0.3626, 0.624, 0.3953], ["P", 0.6354, 0.37, 0.4022], ["P", 0.8942, 0.1153, 0.3986], ["P", 0.6437, 0.8601, 0.3908], ["P", 0.8738, 0.6326, 0.4022], ["In", 0.0023, 0.2541, 0.3533], ["In", 0.252, 0.0019, 0.3524], ["In", 0.9974, 0.7459, 0.353], ["In", 0.2441, 0.498, 0.3513], ["In", 0.5033, 0.2521, 0.3534], ["In", 0.7571, 0.0029, 0.3516], ["In", 0.4975, 0.7464, 0.3523], ["In", 0.7552, 0.5049, 0.3551], ["P", 0.125, 0.125, 0.3074], ["P", 0.375, 0.375, 0.3074], ["P", 0.125, 0.625, 0.3074], ["P", 0.375, 0.875, 0.3074], ["P", 0.625, 0.125, 0.3074], ["P", 0.875, 0.375, 0.3074], ["P", 0.625, 0.625, 0.3074], ["P", 0.875, 0.875, 0.3074], ["In", 0.0, 0.0, 0.2635], ["In", 0.25, 0.25, 0.2635], ["In", 0.0, 0.5, 0.2635], ["In", 0.25, 0.75, 0.2635], ["In", 0.5, 0.0, 0.2635], ["In", 0.75, 0.25, 0.2635], ["In", 0.5, 0.5, 0.2635], ["In", 0.75, 0.75, 0.2635], ["P", 0.125, 0.375, 0.2196], ["P", 0.375, 0.125, 0.2196], ["P", 0.125, 0.875, 0.2196], ["P", 0.375, 0.625, 0.2196], ["P", 0.625, 0.375, 0.2196], ["P", 0.875, 0.125, 0.2196], ["P", 0.625, 0.875, 0.2196], ["P", 0.875, 0.625, 0.2196], ["In", 0.0, 0.25, 0.1757], ["In", 0.25, 0.0, 0.1757], ["In", 0.0, 0.75, 0.1757], ["In", 0.25, 0.5, 0.1757], ["In", 0.5, 0.25, 0.1757], ["In", 0.75, 0.0, 0.1757], ["In", 0.5, 0.75, 0.1757], ["In", 0.75, 0.5, 0.1757], ["P", 0.125, 0.125, 0.1318], ["P", 0.375, 0.375, 0.1318], ["P", 0.125, 0.625, 0.1318], ["P", 0.375, 0.875, 0.1318], ["P", 0.625, 0.125, 0.1318], ["P", 0.875, 0.375, 0.1318], ["P", 0.625, 0.625, 0.1318], ["P", 0.875, 0.875, 0.1318], ["In", 0.9885, 0.0115, 0.085], ["In", 0.2497, 0.2514, 0.0887], ["In", 0.0006, 0.5011, 0.0872], ["In", 0.2541, 0.7431, 0.0856], ["In", 0.5034, 0.9964, 0.0871], ["In", 0.753, 0.2461, 0.0849], ["In", 0.4934, 0.505, 0.087], ["In", 0.7458, 0.754, 0.0879], ["P", 0.1154, 0.3645, 0.0437], ["P", 0.3877, 0.1353, 0.0454], ["P", 0.1301, 0.8848, 0.0461], ["P", 0.3601, 0.6042, 0.0351], ["P", 0.6308, 0.3888, 0.0459], ["P", 0.8649, 0.1261, 0.0324], ["P", 0.6181, 0.8653, 0.0396], ["P", 0.8782, 0.6362, 0.0449], ["In", 0.9987, 0.2716, 0.9856], ["In", 0.2326, 0.0347, 0.0074], ["In", 0.9971, 0.7707, 0.0036], ["In", 0.2552, 0.4323, 0.9908], ["In", 0.5119, 0.2653, 0.001], ["In", 0.7462, 0.9702, 0.9891], ["In", 0.5052, 0.7223, 0.9962], ["In", 0.7471, 0.5202, 0.001], ["Dy", 0.7524, 0.0015, 0.5124], ["Zn", 0.4323, 0.2547, 0.7468], ["O", 0.4109, 0.1621, 0.8925], ["O", 0.9252, 0.4188, 0.888], ["Zn", 0.9719, 0.7139, 0.6897], ["O", 0.1132, 0.5247, 0.6398], ["Dy", 0.8152, 0.5408, 0.8534], ["O", 0.7832, 0.4716, 0.6979], ["O", 0.5216, 0.3934, 0.7549], ["Dy", 0.5842, 0.5241, 0.5955], ["O", 0.8876, 0.9525, 0.6389], ["O", 0.0301, 0.4244, 0.7339], ["O", 0.576, 0.528, 0.6633], ["O", 0.4581, 0.6503, 0.8497], ["O", 0.1232, 0.1072, 0.887], ["Zn", 0.1555, 0.0741, 0.5177], ["Dy", 0.724, 0.8333, 0.7283], ["Dy", 0.8571, 0.787, 0.6142], ["O", 0.3812, 0.1681, 0.7031], ["O", 0.7349, 0.0134, 0.8192], ["Dy", 0.3119, 0.2885, 0.533], ["Dy", 0.6928, 0.052, 0.8831], ["O", 0.5471, 0.9465, 0.8623], ["Zn", 0.3653, 0.4725, 0.7691], ["O", 0.9015, 0.8835, 0.9676], ["O", 0.2288, 0.3222, 0.8687], ["O", 0.6262, 0.2757, 0.9547], ["O", 0.7724, 0.8951, 0.5659], ["Zn", 0.6228, 0.4316, 0.7125], ["Dy", 0.3464, 0.2116, 0.8292], ["Dy", 0.0068, 0.8415, 0.7635], ["O", 0.8185, 0.2083, 0.5023], ["O", 0.1617, 0.3349, 0.5709], ["Dy", 0.4498, 0.9604, 0.9195], ["Dy", 0.1585, 0.9592, 0.8434], ["O", 0.85, 0.7463, 0.7748], ["Dy", 0.7891, 0.8349, 0.8306], ["Dy", 0.7197, 0.1388, 0.7173], ["O", 0.0863, 0.872, 0.9042], ["O", 0.6304, 0.8901, 0.4836], ["O", 0.2944, 0.1062, 0.552], ["O", 0.938, 0.6626, 0.8847], ["O", 0.5681, 0.7577, 0.7041], ["O", 0.6718, 0.4664, 0.5388], ["O", 0.496, 0.2391, 0.5318], ["O", 0.9968, 0.2322, 0.8163], ["Dy", 0.5801, 0.6446, 0.7992], ["O", 0.4303, 0.7752, 0.9421], ["O", 0.7603, 0.6019, 0.6068], ["O", 0.3897, 0.3506, 0.4669], ["Dy", 0.1541, 0.5329, 0.7023], ["O", 0.1952, 0.7701, 0.5893], ["O", 0.864, 0.9956, 0.7352], ["O", 0.6146, 0.1231, 0.4622], ["O", 0.238, 0.0779, 0.798], ["Dy", 0.7351, 0.0305, 0.6181], ["Zn", 0.7247, 0.6053, 0.6659], ["O", 0.2989, 0.7445, 0.514], ["O", 0.4302, 0.6204, 0.7545], ["Zn", 0.0853, 0.6533, 0.6076], ["O", 0.1533, 0.7952, 0.802], ["Dy", 0.5535, 0.9827, 0.7933], ["Zn", 0.9288, 0.8078, 0.909], ["O", 0.6947, 0.687, 0.8563], ["O", 0.757, 0.2217, 0.7712], ["O", 0.2503, 0.6911, 0.7007], ["Dy", 0.5708, 0.6184, 0.9054], ["Dy", 0.4329, 0.6335, 0.6861], ["O", 0.6128, 0.99, 0.7253], ["O", 0.9682, 0.4562, 0.5045], ["Dy", 0.8861, 0.097, 0.7933], ["O", 0.7848, 0.6595, 0.4992], ["Dy", 0.2421, 0.0603, 0.7288], ["Dy", 0.1841, 0.153, 0.6019], ["O", 0.6353, 0.6261, 0.9693], ["O", 0.1092, 0.6728, 0.4724], ["O", 0.5029, 0.1686, 0.7927], ["Dy", 0.8542, 0.5501, 0.5471], ["Dy", 0.5011, 0.9123, 0.6753], ["Dy", 0.779, 0.3414, 0.6461], ["O", 0.4622, 0.3678, 0.8404], ["Zn", 0.6202, 0.8276, 0.5787], ["O", 0.1005, 0.9124, 0.7148], ["O", 0.3919, 0.8784, 0.4525], ["O", 0.8447, 0.9431, 0.8906], ["Dy", 0.2085, 0.843, 0.6617], ["Dy", 0.2669, 0.4385, 0.6189], ["Dy", 0.7827, 0.3294, 0.9216], ["Dy", 0.4784, 0.0777, 0.5697], ["O", 0.1068, 0.9374, 0.4946], ["O", 0.6438, 0.8143, 0.7878], ["Dy", 0.6916, 0.2852, 0.5488], ["Dy", 0.9941, 0.291, 0.5372], ["O", 0.7127, 0.5018, 0.797], ["Dy", 0.2565, 0.1943, 0.9278], ["Dy", 0.8894, 0.5367, 0.7537], ["Zn", 0.6366, 0.5999, 0.5101], ["Dy", 0.9874, 0.0408, 0.6833], ["O", 0.8151, 0.7314, 0.6817], ["O", 0.3185, 0.4617, 0.6808], ["O", 0.877, 0.4345, 0.9688], ["O", 0.5571, 0.686, 0.5569], ["O", 0.0344, 0.7707, 0.6445], ["Dy", 0.6283, 0.3178, 0.8069], ["Zn", 0.5051, 0.2348, 0.4742], ["Dy", 0.5175, 0.3259, 0.9035], ["O", 0.9773, 0.9447, 0.8162], ["Dy", 0.4798, 0.791, 0.4998], ["O", 0.0759, 0.1558, 0.729], ["Dy", 0.0985, 0.6331, 0.8301], ["O", 0.2912, 0.3201, 0.7737], ["Zn", 0.4263, 0.8134, 0.8475], ["O", 0.3493, 0.2665, 0.6076], ["O", 0.6258, 0.3352, 0.6089], ["O", 0.3063, 0.8785, 0.8788], ["Dy", 0.3282, 0.4951, 0.8617], ["O", 0.5248, 0.6248, 0.4718], ["O", 0.9739, 0.6873, 0.5657], ["O", 0.8641, 0.9091, 0.4698], ["O", 0.677, 0.4669, 0.8948], ["O", 0.3664, 0.3113, 0.9667], ["O", 0.5306, 0.0773, 0.6333], ["O", 0.4114, 0.867, 0.7945], ["O", 0.8261, 0.1675, 0.6624], ["O", 0.0489, 0.126, 0.5601], ["Dy", 0.3715, 0.7336, 0.5808], ["Dy", 0.0213, 0.5338, 0.9293], ["Dy", 0.1151, 0.775, 0.5278], ["O", 0.6288, 0.9982, 0.9435], ["O", 0.0926, 0.6797, 0.963], ["O", 0.3925, 0.7852, 0.6426], ["O", 0.6352, 0.2791, 0.6881], ["O", 0.1826, 0.6036, 0.8889], ["Dy", 0.0014, 0.0283, 0.9292], ["O", 0.031, 0.656, 0.7359], ["O", 0.1239, 0.3762, 0.9471], ["O", 0.2444, 0.5536, 0.8036], ["Dy", 0.4795, 0.2435, 0.6544], ["O", 0.1802, 0.2254, 0.4907], ["O", 0.4381, 0.493, 0.9136], ["Dy", 0.1038, 0.2935, 0.7681], ["O", 0.1119, 0.129, 0.9738], ["O", 0.4731, 0.8965, 0.5583], ["Dy", 0.2276, 0.76, 0.9227], ["O", 0.3927, 0.5505, 0.5961], ["O", 0.166, 0.0389, 0.6525], ["O", 0.6785, 0.2388, 0.8704], ["O", 0.3356, 0.907, 0.7119], ["Dy", 0.3017, 0.7645, 0.7599], ["O", 0.667, 0.1007, 0.5615], ["O", 0.6553, 0.8715, 0.6339], ["O", 0.3072, 0.0231, 0.9527], ["O", 0.9619, 0.5281, 0.8118], ["O", 0.8583, 0.3482, 0.5785], ["Dy", 0.0451, 0.2793, 0.8745], ["O", 0.9245, 0.202, 0.9261]]}, "definitions": "The barrier for holes is the channel's valence edge less the insulator's, and that for electrons is the insulator's conduction edge less the channel's. By our own rule, the glass's valence edge passes over one filled level for every 20 anions, which in oxides usually puts it 0.2 to 0.7 eV under the highest, and with nitrogen can put it further. Its conduction edge passes over up to as many empty levels that are spread over fewer than ten atoms.", "run_times": ["r²SCAN and HSE06 on the channel's crystal in our DFT code (8 atoms): 28 s on 16 vCPUs (AMD EPYC).", "melt, quench and vibrations of the glass with PET-MAD, 6 runs (108 atoms): 1,653 to 3,353 s each on 4 vCPUs (AMD EPYC).", "r²SCAN relaxation of the glass in our DFT code, 6 runs (108 atoms): 165 to 461 s each on 16 vCPUs (AMD EPYC, Intel Xeon).", "levels of the glass in our DFT code, once with HSE06 and twice with dielectric-dependent PBE0, 6 runs (108 atoms): 249 to 679 s each on 16 vCPUs (AMD EPYC, Intel Xeon).", "melt and quench of the insulator on the channel with PET-MAD, 10 runs (244 atoms): 631 to 1,243 s each on 16 vCPUs (AMD EPYC, Intel Xeon).", "r²SCAN relaxation of the stack in our DFT code, 10 runs (244 atoms): 230 to 444 s each on 16 vCPUs (AMD EPYC, Intel Xeon)."]}